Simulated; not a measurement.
{"formula": "Ti3WMn2", "space_group": "P4/mmm", "property": "magnetic ordering temperature, exchange couplings and magnons", "method": {"name": "r²SCAN linear response, with a classical Monte Carlo", "program": "The DFT code and UppASD 6.0.2"}, "notes": ["The spins are turned slightly, with all the electrons free to relax, and the energy is mapped on E = −Σ J e·e over pairs of unit vectors, so a positive J favours parallel spins.", "The Curie–Weiss temperature is much rougher than an ordering temperature, and can have the wrong sign where couplings compete.", "A coupling's neighbours are the number of such pairs that an atom of its first site has, on average.", "An element's sites are numbered as they come in the structure.", "The values leave out spin–orbit coupling.", "The remaining notes are on the crystal's structure and ground state.", "r²SCAN can give a metal moments that are too large, or that the real one lacks, and can choose the wrong order.", "r²SCAN's large moments on Mn made several metals' volumes over 5% too large in our tests."], "caution": "Some of these results are doubtful; see the notes after them.", "values": {"neel_temperature_K": 993, "mean_field_temperature_K": 1300, "curie_weiss_temperature_K": 1140, "model_keeps_the_order": true, "magnon_bandwidth_meV": 514, "fastest_magnon_speed_km_per_s": 32, "slowest_magnon_speed_km_per_s": 27, "mean_spins_with_what_they_induce_μB": {"Mn": 2.04}, "chief_couplings": [{"pair": "Mn–Mn", "distance_Å": 2.85, "neighbours": 1, "spins": "parallel", "J_meV": 90.4}, {"pair": "Mn–Mn", "distance_Å": 3.2, "neighbours": 4, "spins": "parallel", "J_meV": 33.2}, {"pair": "Mn–Mn", "distance_Å": 4.52, "neighbours": 4, "spins": "parallel", "J_meV": 4.3}, {"pair": "Mn–Mn", "distance_Å": 5.34, "neighbours": 4, "spins": "parallel", "J_meV": 6.2}, {"pair": "Mn–Mn", "distance_Å": 6.23, "neighbours": 1, "spins": "opposed", "J_meV": -17.8}, {"pair": "Mn–Mn", "distance_Å": 6.39, "neighbours": 4, "spins": "parallel", "J_meV": 13.1}]}, "structure": {"cell": {"a": 3.197, "c": 9.078}, "sites": [["Ti", "1a", 0, 0, 0], ["Ti", "2g", 0, 0, 0.3341], ["W", "1d", 0.5, 0.5, 0.5], ["Mn", "2h", 0.5, 0.5, 0.1568]], "relaxed_in": "r²SCAN", "starting_structure": "a calculated one from the Alexandria database"}, "ground_state": {"method": "r²SCAN", "program": "dft", "energy_above_hull_meV_per_atom": 54, "magnetic_order": "antiferromagnetic"}, "notes_on_the_results": {"notes": ["In this calculation it is a metal. The moments on Ti1 (1.18 μB) and Ti2 (0.49 μB) count as induced, and not as spins. Induced moments are by Hirshfeld's partitioning.", "All of one atom's couplings add up to: Mn +335 meV. In such a sum each counts as positive where it favours this order. The model fades them out between 12 and 24 Å, and each sum is of the faded ones, though the chief couplings are given whole. In the model, parallel spins lie 21 meV per spin above this order, with the structure held.", "In the model this order is stable against every small turn, so no spiral, canting or other order lies lower.", "The magnons are from linear spin-wave theory without anisotropy. The higher magnons would be broadened by the electrons' spin flips.", "The response is on a k-mesh of 726 points, with a smearing of 0.1 eV.", "A metal's distant couplings converge slowly. In our test on 142 metals of up to 16 atoms, by the force theorem, a k-mesh 1.5 times as fine, with the couplings faded out by 36 Å, changed the mean-field temperature by a median 1%. It changed those stiffnesses and magnon speeds that we would give as values by a median 3%, and one in ten by over 14%, and it reversed the order's stability against small turns in 9 of the metals."]}, "run_times": {"this_property": ["r²SCAN single point (12 atoms, 72 k-points, spin-polarised, light settings): 15 s on 4 vCPUs (Intel Xeon).", "r²SCAN single point with exchange couplings (12 atoms, 726 k-points, spin-polarised): 21 min on 16 vCPUs (Intel Xeon).", "UppASD, classical Heisenberg Monte Carlo temperature scan with the model's ground state and spin waves (4 spins and 2,466 couplings per cell, supercells of some thousands of spins): 11 min on 4 vCPUs (Intel Xeon).", "Together these used 6.3 vCPU-hours."]}}